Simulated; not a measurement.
{"formula": "BaMg6Al3", "space_group": "P2_1/c", "property": "relaxed structure and formation energy", "method": {"name": "r²SCAN", "program": "dft", "known_error": "On alloys and other crystals with few anions or none in our tests, it missed measured formation enthalpies by 0.05 eV per atom and volumes by 1.5% on average. Its competing phases and elements may have used any of our builds. Put on one zero, their energies agreed within 0.13 meV per atom in nine of ten, but about one magnetic run in fifty ended in another state."}, "notes": ["A learned potential took the relaxation's first steps, and DFT finished it. No distortion of lower symmetry was looked for, except any that an order of spins or orbitals brings, so the crystal may be unstable against one.", "The hull is built from a list of measured and predicted phases of these elements, in the same method. Most of those were relaxed by a learned potential and then loosely by DFT, which in a few left the potential's cell as it was.", "The states at the Fermi level are averaged over about 0.1 eV.", "A label such as Mg1 counts that element's sites, in the structure's order.", "The formation energy is relative to bcc Ba, hcp Mg and fcc Al.", "Our list of phases has no other structure of this formula, so none was compared."], "values": {"formation_energy_eV_per_atom": -0.051, "energy_above_hull_meV_per_atom": 71, "cohesive_energy_eV_per_atom": 2.36, "band_gap_eV": 0.0, "states_at_fermi_level_per_eV_per_atom": 0.44, "unenhanced_sommerfeld_coefficient_mJ_per_K2_per_mol_of_atoms": 1.04, "density_g_per_cm3": 2.51, "volume_Å3_per_atom": 24.05, "magnetic_order": "none", "dimensions_of_bonding": 3, "is_polar": false, "nearest_neighbours_Å": {"Al–Al": 2.65, "Mg–Al": 2.86, "Ba–Al": 3.43}, "neighbours": {"Ba": "6 Al (2 at 3.43, 2 at 3.54 and 2 at 3.85 Å) and 12 Mg at 3.61 to 3.96 Å", "Mg1": "3 Al (1 at 2.86, 1 at 2.93 and 1 at 2.95 Å), 6 Mg at 3.10 to 3.26 Å and 2 Ba at 3.61 and 3.91 Å", "Mg2": "3 Al (1 at 2.86, 1 at 3.02 and 1 at 3.08 Å), 7 Mg at 3.08 to 3.42 Å and 2 Ba at 3.72 and 3.96 Å [1 more Al at 3.66 Å]", "Mg3": "4 Al at 2.91 to 3.20 Å, 5 Mg at 3.08 to 3.31 Å and 2 Ba at 3.72 and 3.80 Å [2 more Mg at 3.78 Å]", "Al1": "2 Al at 2.65 Å (180° apart), 8 Mg at 2.95 to 3.20 Å and 2 Ba at 3.85 Å [icosahedron]", "Al2": "1 Al at 2.65 Å, 6 Mg at 2.86 to 3.08 Å and 2 Ba at 3.43 and 3.54 Å"}, "lowest_mixture_of_other_formulas": [{"formula": "BaAl4", "space_group": "I4/mmm", "share_of_atoms": 0.375, "formation_energy_eV_per_atom": -0.28, "structure_is_from": "the Materials Project"}, {"formula": "Mg", "share_of_atoms": 0.325}, {"formula": "BaMg11", "space_group": "I4_1/amd", "share_of_atoms": 0.3, "formation_energy_eV_per_atom": -0.057, "structure_is_from": "Alexandria"}], "energy_above_that_mixture_meV_per_atom": 71}, "structure": {"cell": {"a": 7.702, "b": 7.428, "c": 10.082, "beta": 123.49}, "sites": [["Ba", "2a", 0, 0, 0], ["Mg", "4e", 0.1271, 0.0579, 0.6772], ["Mg", "4e", 0.2964, 0.1377, 0.4545], ["Mg", "4e", 0.4672, 0.7034, 0.2072], ["Al", "2b", 0.5, 0, 0], ["Al", "4e", 0.2367, 0.7294, 0.8535]], "relaxed_in": "r²SCAN", "before_relaxation": {"source": "a calculated one from the Alexandria database", "space_group": "P2_1/c", "cell": {"a": 7.724, "b": 7.521, "c": 10.113, "beta": 124.15}, "sites": [["Ba", "2a", 0, 0, 0], ["Mg", "4e", 0.1273, 0.0621, 0.6752], ["Mg", "4e", 0.2935, 0.1369, 0.4513], ["Mg", "4e", 0.4641, 0.7055, 0.2067], ["Al", "2b", 0.5, 0, 0], ["Al", "4e", 0.2315, 0.7326, 0.8514]]}}, "notes_on_the_results": {"notes": ["No moments survive from a start with parallel spins."]}, "run_times": {"relaxation_and_ground_state": ["The learned potential PET-MAD, first guess at the structure, which DFT may not use (20 atoms): 45 s on 4 vCPUs (Intel Xeon).", "r²SCAN single point, 4 runs (20 atoms): from 6 s (72 k-points, light settings) to 14 s (200 k-points) on 16 vCPUs (AMD EPYC), summing to 39 s.", "r²SCAN relaxation, 2 runs (20 atoms): 15 s (90 k-points, 5 steps) and 25 s (200 k-points, 4 steps) on 16 vCPUs.", "r²SCAN single point with band energies (20 atoms, 96 k-points, bands at 180 k-points): 22 s on 16 vCPUs (AMD EPYC).", "Together these used 30 vCPU-minutes."]}}